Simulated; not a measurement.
{"formula": "Sr3CaSb2S", "space_group": "Immm", "property": "relaxed structure and formation energy", "method": {"name": "r²SCAN+rVV10", "program": "dft", "known_error": "On compounds with a large volume per atom in our tests, it missed measured formation enthalpies by 0.06 eV per atom and volumes by 1.7% on average. Its competing phases and elements may have used one too. Put on one zero, their energies agreed within 0.13 meV per atom in nine of ten, but about one magnetic run in fifty ended in another state."}, "notes": ["A learned potential took the relaxation's first steps, and DFT finished it. No distortion of lower symmetry was looked for, except any that an order of spins or orbitals brings, so the crystal may be unstable against one.", "The values with spin–orbit coupling rest on a further run, with no atom moved. All the others leave it out.", "The hull is built from a list of measured and predicted phases of these elements, in the same method. Most of those were relaxed by a learned potential and then loosely by DFT, which in a few left the potential's cell as it was.", "A label such as Sr1 counts that element's sites, in the structure's order.", "Our list of phases has no other structure of this formula, so none was compared.", "Without spin–orbit coupling, a narrow gap in r²SCAN+rVV10 of a compound of Sb, Te, Hg or Tl can be too wide as well as too narrow.", "With spin–orbit coupling a gap in r²SCAN+rVV10 is usually too narrow, so it needn't be nearer the real one than the gap without."], "structure": {"cell": {"a": 5.209, "b": 5.393, "c": 17.2}, "sites": [["Sr", "2a", 0, 0, 0], ["Sr", "4j", 0.5, 0, 0.3239], ["Ca", "2c", 0.5, 0.5, 0], ["Sb", "4j", 0.5, 0, 0.1327], ["S", "2d", 0.5, 0, 0.5]], "relaxed_in": "r²SCAN+rVV10", "before_relaxation": {"source": "a calculated one from the Alexandria database", "space_group": "Immm", "cell": {"a": 5.252, "b": 5.442, "c": 17.318}, "sites": [["Sr", "2a", 0, 0, 0], ["Sr", "4j", 0.5, 0, 0.3238], ["Ca", "2c", 0.5, 0.5, 0], ["Sb", "4j", 0.5, 0, 0.1328], ["S", "2d", 0.5, 0, 0.5]]}}, "values": {"formation_energy_eV_per_atom": -1.531, "energy_above_hull_meV_per_atom": 77, "cohesive_energy_eV_per_atom": 3.92, "band_gap_eV": 1.15, "gap_is_direct": false, "least_direct_gap_eV": 1.37, "density_g_per_cm3": 3.98, "volume_Å3_per_atom": 34.51, "magnetic_order": "none", "formation_energy_with_spin_orbit_eV_per_atom": -1.531, "band_gap_with_spin_orbit_eV": 1.01, "least_direct_gap_with_spin_orbit_eV": 1.29, "dimensions_of_bonding": 3, "is_polar": false, "nearest_neighbours_Å": {"Ca–S": 2.6, "Sr–S": 2.7, "Sr–Sb": 3.29}, "neighbours": {"Sr1": "2 S at 2.70 Å (180° apart) and 4 Sb at 3.46 Å", "Sr2": "1 S at 3.03 Å and 5 Sb (1 at 3.29 and 4 at 3.82 Å)", "Ca": "2 S at 2.60 Å (180° apart) and 4 Sb at 3.53 Å", "Sb": "7 Sr (1 at 3.29, 2 at 3.46 and 4 at 3.82 Å) and 2 Ca at 3.53 Å", "S": "2 Ca at 2.60 Å and 4 Sr (2 at 2.70 and 2 at 3.03 Å) [SCa₂Sr₄ octahedron, uneven bonds]"}, "shortest_distances_of_other_pairs_Å": {"Sr–Ca": 3.75}, "lowest_mixture_of_other_formulas": [{"formula": "Sr3Sb2", "space_group": "Pnma", "share_of_atoms": 0.714, "formation_energy_eV_per_atom": -1.257, "structure_is_by_analogy": true}, {"formula": "CaS", "space_group": "Fm-3m", "share_of_atoms": 0.286, "formation_energy_eV_per_atom": -2.485, "structure_is_from": "the Materials Project"}], "energy_above_that_mixture_meV_per_atom": 77}, "notes_on_the_results": {"notes": ["The formation energy is relative to fcc Sr (ferromagnetic in r²SCAN+rVV10, unlike the real metal; the moments lower that metal by about 8 meV per Sr atom), fcc Ca, rhombohedral Sb and orthorhombic S₈.", "No moments survive from a start with parallel spins.", "The band gap is indirect, from Γ to the zone-boundary point k = (0, 0, 1). The least direct gap lies at the zone-boundary point k = (0, 0, 1). Here k is in the reciprocal axes of the conventional cell."]}, "run_times": {"relaxation_and_ground_state": ["The learned potential PET-MAD, first guess at the structure, which DFT may not use (7 atoms): 14 s on 4 vCPUs (AMD EPYC).", "r²SCAN+rVV10 single point, 3 runs (7 atoms): from 11 s (32 k-points) to 14 s (147 k-points) on 4 vCPUs (AMD EPYC), summing to 38 s.", "r²SCAN+rVV10 relaxation (7 atoms, 36 k-points, 6 steps): 25 s on 4 vCPUs (AMD EPYC).", "r²SCAN+rVV10 single point with band energies, 2 runs (7 atoms, 36 k-points): 10 s (bands at 8 k-points) and 28 s (bands at 63 k-points) on 4 vCPUs (AMD EPYC).", "r²SCAN+rVV10+SOC single point with band energies, 2 runs (7 atoms, 32 k-points): 6 s (bands at 10 k-points) and 10 s (with a search for the band edges over many further k-points) on 16 vCPUs (AMD EPYC).", "Together these used 12 vCPU-minutes."]}}